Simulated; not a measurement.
{"formula": "ZrPd4Sn", "space_group": "Cmmm", "property": "optical response and colour of a metal", "method": {"name": "r²SCAN", "program": "dft", "known_error": "In our tests on 21 metals, its reflectance near 633 nm missed the measured one by 4 percentage points in the median, but by 19 to 28 in copper, TiN and AuAl₂, and in an earlier test by 38 in VN."}, "notes": ["The spectrum is that of independent particles, without local fields or spin–orbit coupling. The free electrons' damping isn't calculated, but taken as 0.1 eV. The transitions between bands are smeared by 0.1 eV, and their lifetimes, which would smooth peaks and dips, are left out.", "A reflectance is a flat surface's at normal incidence, and the colour is that of its mirror reflection in daylight. They and ε are means over polarisations. The film is free-standing and has that mean ε, and the sunlight is AM1.5G. The sphere is far smaller than the wavelength, and a value for a range is a mean over photon energy. The dip is the lowest clear local minimum from 390 to 750 nm, and its place is only rough.", "The lowest plasmon is taken as the first energy at which ε₁ rises through zero with an ε₂ under 2, or under 5 if that zero is sharp. The strongest peak of energy loss can lie far higher. Over 8 eV ε₁ often grazes zero, so the plasmon can be many eV wide, and another zero could have counted. Its energy hasn't been tested against measurement."], "structure": {"cell": {"a": 4.8, "b": 8.737, "c": 4.798}, "sites": [["Zr", "2a", 0, 0, 0], ["Pd", "4i", 0, 0.337, 0], ["Pd", "4j", 0, 0.1638, 0.5], ["Sn", "2c", 0.5, 0, 0.5]], "relaxed_in": "r²SCAN", "starting_structure": "a calculated one from the Alexandria database"}, "values": {"unscreened_plasma_energy_of_free_electrons_eV": 4.88, "least_unscreened_plasma_energy_over_polarisations_eV": 3.97, "polarisation_of_plasmon_and_onset": "along c", "lowest_plasmon_eV": 12.37, "interband_onset_eV": null, "reflectance_percent": {"450 nm": 44, "550 nm": 48, "633 nm": 46, "650 nm": 45}, "permittivity_at_633_nm": {"ε1": 7.3, "ε2": 17}, "dip_in_reflectance": {"wavelength_nm": 480, "reflectance_percent": 43}, "interband_ε2": {"0.5 eV": 35, "0.75 eV": 34, "1 eV": 22, "1.25 eV": 13, "1.5 eV": 12, "2 eV": 17, "3 eV": 17, "5 eV": 8.4}, "colour_CIELAB": {"L*": 74, "a*": 0, "b*": 2, "C*": 2}, "sunlight_absorbed_by_an_opaque_piece_percent": 47, "daylight_through_a_10_nm_film_percent": 26, "width_of_hyperbolic_range_eV": 0.0, "absorption_of_a_small_sphere_in_water_um2_per_um3": {"400 to 700 nm": 12, "700 to 1350 nm": 7.9}, "mean_interband_ε2_from_800_to_2500_nm": 22}, "ground_state": {"method": "r²SCAN", "program": "dft", "energy_above_hull_meV_per_atom": 60, "magnetic_order": "none"}, "notes_on_the_results": {"notes": ["The free electrons' plasma energy is 4.88 eV (4.8 along a, 4.0 along b and 5.7 along c). The plasmon is given for light polarised along c, where the crystal conducts best. That polarisation's ε₁ first rises through zero at 1.47 eV, but with an ε₂ of 11 that is too damped to count as a plasmon. The lowest zero that is sharp, or has little loss, is the plasmon at 12.37 eV.", "Up to 8 eV, the mean ε₂ of the transitions between bands has local peaks of 18 at 2.1 eV and 19 at 3.2 eV. For light polarised along c, the ε₂ of the transitions between bands is already over 1 at 0.3 eV, the lowest energy that is looked at, so no onset is given. A clear window, in which it stays under 1 just above the plasmon, is looked for only where the plasmon lies under 5 eV.", "At 633 nm, depending on the polarisation, it reflects 41% along a, 50% along b and 46% along c, a contrast of 9 points.", "Between 0.5 and 5 eV, a small sphere of it in water absorbs with its most prominent peak at 1.44 eV, where its cross-section for each volume is 11 μm² per μm³ and ε is −1.1 + 11i for the polarisation that absorbs most. By 5 eV that cross-section has risen further, to 64. The sphere's plasmon needs ε₁ near −3.5 and a small ε₂.", "From 3.57 eV to 4.00 eV, ε₁ is negative for one polarisation and positive for another, and that is the widest of several such stretches. But to count as hyperbolic it has to be larger in size than ε₂ in both, and no such range is 0.05 eV wide. Within that stretch it comes nearest at 3.88 eV, where ε is 1.1 + 14i along a, 0.96 + 16i along b and −4.3 + 13i along c.", "The remaining notes are on the crystal's structure and ground state.", "The crystal's relaxation began in space group C2/m with 6 atoms in the primitive cell, and ended within 0.03 Å of the higher symmetry of space group Cmmm."]}, "run_times": {"this_property": ["r²SCAN single point with independent-particle optics (6 atoms, 600 k-points, 56 empty bands, k·p interpolation between the k-points): 40 min on 4 vCPUs (AMD EPYC)."]}}